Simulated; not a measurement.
{"material": "amorphous SiO₂/largely crystalline HfO₂ with an oxide layer of 75% Ce and 25% Al", "family": "dipole layers between amorphous silica and largely crystalline hafnia", "design": {"dopant": "Al", "codopant": "Ce", "share": 75}, "added_cations_1e14_per_cm2": {"Al": 1.81, "Ce": 5.44}, "method": "Learned potentials made this structure. NEP89 quenched the two films, and PET-MAD relaxed them, and then, with every mass set to 25 u, melted the middle of the stack at 5000 K, held it at 3200 K for 4.5 ps, cooled it to 1400 K in 9 ps and then to 100 K, and relaxed it. r²SCAN in our DFT code at 500 eV (PAW, Γ point, dipole correction) then relaxed it for up to 12 steps, towards 0.12 eV/Å. Atoms tagged 0 stayed where the potentials put them, and those tagged 2 moved as one body. The undoped stacks' and crystalline oxides' values were calculated beforehand in our DFT code, with the same PAW files. A threshold shift is the vacuum step of a blank, which is the same stack with a layer of HfO₂, less this stack's.", "check_against_measurements": {"summary": "This method missed its check against measured shifts twice. At first, against the stack with no layer, only three of La, Al, Y, Mg and Sc had the right sign, where four were asked. The blank was brought in after that, and Ti, Ta, Sr and three lanthanides were tried, the last with Y standing in for them in the melt. Differences between layers were then 0.32 V off (root mean square), where 0.25 was allowed and predicting no change gives 0.44. Against the blank, ten of the 11 shifts were too negative, and two of the three measured as positive weren't reproduced. The most negative shift was about twice the largest reported for it, and for the four new elements with negative measured shifts, differences were no better than predicting none. So the check supports a large change's direction, and not its size. Most measured doses are unknown, and two values are inferred from abstracts. The other elements, and the gap, thickness and energy, are unchecked.", "properties": {"threshold shift": {"bar": "missed, with differences between layers 0.32 V off, where 0.25 was allowed and predicting no change gives 0.44, and two of three measured positive shifts not reproduced", "least_change_taken_as_resolved": "0.75 V"}}}, "limits": "There is no silicon channel, gate metal or fixed charge, and the layer was put at the interface by hand. The potentials have no explicit long-range electrostatics. PET-MAD's energies favour large dipoles more than r²SCAN's do, so it probably exaggerates differences between layers. The slab's free faces can set its gap. The melt's height is fixed by an assumed volume for each oxide, which the added thickness mostly repeats.", "zero_of_the_shifts": "The blank only adds HfO₂ to HfO₂, which should shift nothing, yet its vacuum step lies 0.26 ± 0.05 V from that of the stack with no layer, for an unknown cause. So the zero of these shifts is unsure by about that much, and those from the blank were mostly more negative than the measured ones.", "cells": 121, "threshold_shift_V": {"mean": -0.369, "standard_error": 0.062}, "added_thickness_angstrom": {"mean": 2.756, "standard_error": 0.025}, "slab_gap_r2SCAN_plus_HSE06_opening_eV": {"mean": 2.62, "standard_error": 0.067}, "energy_per_cation_from_crystalline_oxide_eV": {"mean": 0.501, "standard_error": 0.035}, "single_cells_shifts_V": [-1.18, 0.19, -0.23, -0.31, 0.89, -0.03, -1.0, -1.81, -0.64, -0.46, -0.19, 0.02, -0.15, -1.13, 0.63, -0.73, -1.53, -0.14, 0.41, 0.36, 0.05, 0.22, -0.06, -0.48, -0.03, -1.41, -0.99, -0.63, -1.31, 0.37, -0.99, -0.63, -0.94, 0.7, -1.14, 0.09, -0.38, -1.36, -1.31, -0.75, -1.4, -0.92, -1.15, 0.36, -0.17, -0.26, 0.92, -0.45, -1.1, 0.32, -0.72, 0.03, 0.28, -0.97, -0.76, 0.03, -1.44, -0.15, 0.72, -0.38, -0.8, 0.51, 0.12, -0.17, -1.03, 0.13, -0.54, 0.2, 0.68, -0.65, -0.38, -0.92, -0.6, -0.39, -0.31, -0.29, -0.94, -1.28, -0.56, -0.97, -0.39, -1.89, -0.06, 1.15, 0.26, -0.75, 0.17, -0.69, 0.55, 0.16, 0.13, -0.16, -1.31, -0.47, 0.0, -0.76, -1.44, -0.19, 0.49, -0.17, 0.31, -1.89, 0.52, 0.21, -1.12, -1.86, -0.91, 0.37, -0.05, 1.07, -0.32, -0.27, -0.87, -1.06, 0.14, -0.32, 0.52, -0.25, -0.58, 0.23, 0.19], "report": "Means over 121 cells, each ± its standard error. Learned potentials melted, quenched and relaxed them, and r²SCAN relaxed their middles further.\nLeft out: 7 because the gap was under 0.2 eV.\nThreshold shift from the blank: −0.37 ± 0.06 V. Single cells scatter by 0.68 V, with quartiles of −0.92, −0.31 and +0.14 V.\nThat is a dipole of −0.14 ± 0.02 D for each added cation, counted positive where the hafnia's side is positive.\nFrom the stack with no layer, the shift would be −0.10 ± 0.07 V. The check against measurements didn't settle which zero is better.\nFormal ionic charges on the same atoms, with no electronic screening, would give −1.65 ± 0.37 V from the blank.\nIn 3 of the cells, HSE06 at fixed atoms moves the shift by −0.04 ± 0.07 V. That isn't included.\nMeasured with Al alone, in other stacks: +40 mV for each 10¹⁴/cm² (Suarez-Segovia et al., IEEE Electron Device Letters), and +0.12 V for 0.56 nm of its oxide (Zheng et al., IEEE Transactions on Electron Devices, 2022).\nNo measured shift was compared for Ce.\nAl: effective coordination number 4.2, with Al–O bonds of 1.79 Å. Of its oxygens, 37% also bind Si and 51% Hf. Its depths have a standard deviation of 2.1 Å.\nCe: effective coordination number 4.8, with Ce–O bonds of 2.22 Å. Of its oxygens, 40% also bind Si and 54% Hf. Its depths have a standard deviation of 2.1 Å.\nAgainst the stack with no layer, Si–O–Si bridges change by −3.1 ± 0.2 a cell, and oxygens on just one Si by +6.3 ± 0.4. Against the blank, whose HfO₂ itself opens about two bridges, they change by −1.0 ± 0.2 and +2.2 ± 0.4.\nThickness added to the stack with no layer: +2.76 ± 0.02 Å. The melt was held 2.73 Å taller, by an assumed 37.6 Å³ for each added cation with its oxygen, so this thickness mostly repeats an input.\nGap of the whole slab: 2.62 ± 0.07 eV, against 5.08 in the blank. It is r²SCAN's mean of 1.20 eV, plus the 1.42 eV that HSE06 adds in 3 of the cells.\nIn r²SCAN the highest filled state lies 93% on O, with 39% in the two unmelted outer layers. In r²SCAN the lowest empty state lies 96% on Ce, with 0% in the two unmelted outer layers. A state's shares are as our DFT code divides it among the atoms, and another division would give other shares.\nEnergy to take in a cation from Al₂O₃ (space group 167, relaxed in r²SCAN in VASP) and CeO₂ (space group 225, relaxed in r²SCAN in VASP): +0.50 ± 0.03 eV. It includes what the fast quench leaves in the glass.\nr²SCAN's root mean square force on the melted atoms was 0.27 eV/Å before it relaxed them. The largest force left in a cell has a median of 0.10 eV/Å, and is at most 1.55.", "run_times": ["melt and quench of 2 cells with the learned potential PET-MAD, 64 runs (167 atoms): 2,063 to 5,557 s each on 4 vCPUs (AMD EPYC, Intel Xeon).", "r²SCAN relaxation in our DFT code, 128 runs (167 atoms): 404 to 10,695 s each on 16 vCPUs (AMD EPYC, Intel Xeon).", "HSE06 single point in our DFT code, 3 runs (167 atoms): 471 to 1,102 s each on 16 vCPUs (AMD EPYC, Intel Xeon)."]}